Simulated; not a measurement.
{"formula": "RhAu4", "space_group": "I4/m", "property": "Bader charges", "method": {"name": "r²SCAN, with Bader's analysis of the density", "program": "our DFT code", "known_error": "In our tests on over 100 crystals, our DFT code's and VASP's mean charges of an element differed by 0.01 e in the median, and by about 0.3 e at most, in perchlorates, where our DFT code's match a calculation with all the electrons."}, "notes": ["A Bader charge is not an oxidation state: in a salt it's usually smaller, and in an alloy it also counts how the atoms share the space.", "Our own script averages the atoms' charges, and gives any maximum of the density on a bond between two like atoms of a non-metal or metalloid to those atoms.", "Electrons between the atoms, as in an electride, count as an atom's unless the density has a maximum there.", "The values leave out spin–orbit coupling."], "values": {"mean_charges_e": {"Rh": 0.16, "Au": -0.04}, "mean_basin_volumes_Å3": {"Rh": 15.2, "Au": 17.1}}, "structure": {"cell": {"a": 6.394, "c": 4.093}, "sites": [["Rh", "2a", 0, 0, 0], ["Au", "8h", 0.2026, 0.3977, 0]], "relaxed_in": "r²SCAN", "starting_structure": "a calculated one from the Alexandria database"}, "ground_state": {"method": "r²SCAN", "program": "our DFT code", "energy_above_hull_meV_per_atom": 95, "magnetic_order": "none"}, "run_times": {"this_property": ["Our DFT code, r²SCAN single point with Bader charges (5 atoms, 1,215 k-points): 34 s on 4 vCPUs (Intel Xeon)."]}}